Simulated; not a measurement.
{"formula": "IrV3O9", "space_group": "C2/c", "property": "point defect", "of": {"defect": "interstitial H"}, "method": {"name": "DD-RSH-CAM supercell at one k-point, with the atoms held where r²SCAN left them after a search in PBEsol, and corrected for its size", "program": "VASP 6.6.1, with our DFT code for the band gap and the permittivities, and pydefect 0.10.1 for the correction"}, "notes": ["Charges from +1 to −1 were calculated, in a supercell of 78 atoms whose images lie 10.1 Å apart. There, at one mean-value k-point, away from Γ, VASP relaxed twelve defect structures with PBEsol, and then, with r²SCAN, the best at each charge that the defect held. A relaxation stops, often at its first step in the second functional, once it is predicted to gain under 4 meV more in the first or 8 meV in the second, and that gain is counted. One that runs out of steps may have up to 50 meV left. The size correction (after Kumagai and Oba) uses a static permittivity of 10.7 to 13.1 by axis.", "Only its likeliest places were calculated, so a lower one may have been missed. Only the nearest neighbours are listed, so longer bonds may be left out."], "caution": "Some of these results are doubtful; see the notes after them.", "structure": {"cell": {"a": 14.072, "b": 6.981, "c": 10.053, "beta": 126}, "sites": [["Ir", "4c", 0.25, 0.25, 0], ["V", "4e", 0, 0.4746, 0.25], ["V", "8f", 0.1221, 0.1002, 0.1814], ["O", "4a", 0, 0, 0], ["O", "8f", 0.0732, 0.327, 0.1953], ["O", "8f", 0.1026, 0.3922, 0.9095], ["O", "8f", 0.1619, 0.0392, 0.8418], ["O", "8f", 0.2314, 0.1254, 0.1613]], "relaxed_in": "r²SCAN", "starting_structure": "a calculated one from the Alexandria database"}, "values": {"host_band_gap_eV": 2.48, "stable_charges": [1, 0], "transition_levels": [{"charges": "+1/0", "above_valence_band_eV": 0.15, "below_conduction_band_eV": 2.32}]}, "ground_state": {"method": "r²SCAN", "program": "our DFT code", "energy_above_hull_meV_per_atom": 4, "magnetic_order": "none"}, "notes_on_the_results": {"notes": ["VASP then ran DD-RSH-CAM on two of the defect's structures and on the perfect cell, with the atoms held. Those are the states that were stable in r²SCAN or might become so, and the hybrid hasn't tested any other charge. The valence-band top is the perfect cell's highest level, moved by r²SCAN's step from its k-point to the true top, and the gap of 2.5 eV is DD-RSH-CAM's by our DFT code. These values leave out spin–orbit coupling, which narrows the ground state's gap by 0.07 eV. DD-RSH-CAM's share of exact exchange falls from 100% at short range to 13% at long range, which is the inverse of the crystal's electronic permittivity, and is half way between at 0.4 Å. Where a band edge is made of d levels whose shell isn't full, DD-RSH-CAM's gap can be far too wide: by 1 to 3 eV in the monoxides from MnO to NiO (Liu et al., 2020, J. Phys.: Condens. Matter 32, 015502). In our tests it is 0.7 eV too wide in TiO₂, whose shell is empty, and in LiCoO₂, whose cobalt has no moment, it is 6.5 eV where HSE06 gives 4.2.", "As the Fermi level rises through the gap, the defect's charge goes from +1 to 0. (+1/0) lies 0.15 eV above the valence-band top and 2.32 eV below the conduction-band bottom. No negative state was found to be stable in the gap.", "Counting from the valence-band top, the study from r²SCAN's energies, in HSE06's gap of 1.7 eV, has (+1/0) at 0.82 eV. That puts (+1/0) 0.84 eV below HSE06's conduction-band bottom.", "At a charge of +1, it has 1 O at 1.00 Å. At a charge of 0, with one unpaired electron and 83% of the atoms' spin on one V, it has 1 O at 1.00 Å.", "At a charge of 0, DD-RSH-CAM leaves a force of 2.3 eV/Å, net of any in the perfect cell, on an atom, so that state might gain up to some tenths of an eV by relaxing.", "The remaining notes are on the crystal's structure and ground state.", "In our tests on compounds of Rh, Ir, Pd, Pt or Au with oxygen or a halogen, so narrow a gap in r²SCAN was typically 45 to 65% narrower than HSE06's, which may itself be too wide."], "on_the_method": {"known_error": "This sort of defect wasn't checked systematically, but donors' levels deeper than 0.1 eV were 0.4 eV from measured ones on average, and anion vacancies' 0.2 eV."}}, "run_times": {"this_property": ["Our DFT code, r²SCAN DFPT permittivity and Born charges with their ground state (26 atoms, 60 k-points, further k-points of its own for the field's response): 6 s on one H100 GPU.", "Our DFT code, RPA@r²SCAN dielectric matrix at one q-point with its ground state (26 atoms, 3 k-points, 1,667 empty bands, 150 eV screening cutoff): 1.7 min on 16 vCPUs (Intel Xeon).", "Our DFT code, DD-RSH-CAM single point (26 atoms, 45 k-points): 5.9 min on 16 vCPUs (Intel Xeon).", "Our DFT code, DD-RSH-CAM's screened stand-in single point with band energies (26 atoms, 45 k-points, bands at 3 k-points): 8.1 min on 16 vCPUs (Intel Xeon).", "Our DFT code, r²SCAN single point (26 atoms, 30 k-points): 15 s on 4 vCPUs (Intel Xeon).", "Our DFT code, HSE06 single point with band energies (26 atoms, 45 k-points, bands at 3 k-points): 7.9 min on 16 vCPUs (Intel Xeon).", "Our DFT code, r²SCAN single point with band energies (26 atoms, 60 k-points, bands at 4 k-points): 13 s on 16 vCPUs (Intel Xeon).", "Our DFT code, r²SCAN DFPT Γ-point phonons, permittivity and Born charges with their ground state (26 atoms, 60 k-points, further k-points of its own for the field's response): 5.2 min on 16 vCPUs (Intel Xeon).", "pydefect, finite-size charge corrections, 13 runs: 2 to 3 s each on 4 vCPUs (AMD EPYC), summing to 30 s.", "Its runs, timed or not, include those on the perfect crystal, and the semilocal search for the defect's structures."]}}